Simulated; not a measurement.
{"series": "recombinative desorption, as the site's atoms change (reaction: Br* + H* → HBr(g); crystal: Ge; face: (110); cover of the other sites: H; site: two bonded surface atoms)", "what_changes": "the site's atoms", "about": "These values are gathered from the members' own records, and the series may have further members that aren't given here. A pair of members is compared in the methods that have both. The methods disagree on it if two put it in opposite orders, each by more than any stated margin, and it's otherwise too close to tell if one is within that margin. Signs are counted likewise. A percentage is null where the mean size is within the margin. Agreement between methods doesn't show that they're right.", "quantities": [{"quantity": "the barrier from the lowest earlier minimum on the surface to the saddle, in eV", "methods_and_checks": ["Plane-wave PAW DFT on slabs in the DFT code, with no zero-point terms. A learned potential proposed the structures, r²SCAN+rVV10 converged them, and any other method is a single point on those. This sort of step missed our check against measurements. Against 6 measured barriers to the desorption of H₂ from Si, Ge and diamond, and of HCl and HBr from Ge, with zero-point terms added and the lowest of our mechanisms for each, r²SCAN+rVV10 was off by 0.33 eV on average (15% of their mean size), and too high in 4. On the same structures the error was 0.34 eV (15%) in HSE06-D3(BJ), 0.43 eV (19%) in rev-vdW-DF2, 0.49 eV (21%) in RPBE. Of 8 differences over 0.3 eV between those cases, r²SCAN+rVV10 had the right sign in 8, and was off by 0.63 eV (39%) on average. Most of the references rest on desorption peaks with an assumed prefactor, and are uncertain by about 15%. The largest misses, on diamond, are each for one mechanism. RPBE has no dispersion term, so can put a state that dispersion binds, as it does a large adsorbed molecule, far too high. The methods' agreement is therefore also counted without it. A value “on a cluster” is a hybrid's on the slab, corrected to the named method on a cluster that is cut from it, and so isn't independent of that hybrid's."], "members": [{"member": "at two bonded surface atoms (Ge–Br and Ge–H)", "r²SCAN+rVV10": 2.02, "CCSD(T) on a cluster": 2.14, "HSE06-D3(BJ)": 2.02, "rev-vdW-DF2": 1.68, "RPBE": 1.65, "ωB97M-V on a cluster": 2.15}, {"member": "at two bonded surface atoms (Ge–Br and Sn–H)", "r²SCAN+rVV10": 1.68, "CCSD(T) on a cluster": 1.91, "HSE06-D3(BJ)": 1.77, "rev-vdW-DF2": 1.4, "RPBE": 1.41, "ωB97M-V on a cluster": 2.01}], "agreement": {"margin": 0.03, "all methods but CCSD(T) on a cluster and RPBE and ωB97M-V on a cluster": {"on_each_member's_sign": {"agree": 2, "disagree": 0}, "on_each_pair's_order": {"agree": 1, "disagree": 0}}, "all methods": {"on_each_member's_sign": {"agree": 2, "disagree": 0}, "on_each_pair's_order": {"agree": 1, "disagree": 0}}, "HSE06-D3(BJ) against r²SCAN+rVV10": {"on_each_member's_sign": {"agree": 2, "disagree": 0}, "on_each_pair's_order": {"agree": 1, "disagree": 0}, "mean_difference": 0.045, "mean_absolute_difference_as_percent_of_the_mean_size": 2.4, "mean_absolute_difference_in_changes_between_members_as_percent_of_their_mean_size": 26.5}, "rev-vdW-DF2 against r²SCAN+rVV10": {"on_each_member's_sign": {"agree": 2, "disagree": 0}, "on_each_pair's_order": {"agree": 1, "disagree": 0}, "mean_difference": -0.31, "mean_absolute_difference_as_percent_of_the_mean_size": 16.8, "mean_absolute_difference_in_changes_between_members_as_percent_of_their_mean_size": 17.6}, "CCSD(T) on a cluster against r²SCAN+rVV10": {"on_each_member's_sign": {"agree": 2, "disagree": 0}, "on_each_pair's_order": {"agree": 1, "disagree": 0}, "mean_difference": 0.175, "mean_absolute_difference_as_percent_of_the_mean_size": 9.5, "mean_absolute_difference_in_changes_between_members_as_percent_of_their_mean_size": 32.4}, "RPBE against r²SCAN+rVV10": {"on_each_member's_sign": {"agree": 2, "disagree": 0}, "on_each_pair's_order": {"agree": 1, "disagree": 0}, "mean_difference": -0.32, "mean_absolute_difference_as_percent_of_the_mean_size": 17.3, "mean_absolute_difference_in_changes_between_members_as_percent_of_their_mean_size": 29.4}, "ωB97M-V on a cluster against r²SCAN+rVV10": {"on_each_member's_sign": {"agree": 2, "disagree": 0}, "on_each_pair's_order": {"agree": 1, "disagree": 0}, "mean_difference": 0.23, "mean_absolute_difference_as_percent_of_the_mean_size": 12.4, "mean_absolute_difference_in_changes_between_members_as_percent_of_their_mean_size": 58.8}}}, {"quantity": "the largest rise on the whole way from the reactants to the products, any desorption included, in eV", "methods_and_checks": ["Plane-wave PAW DFT on slabs in the DFT code, with no zero-point terms. A learned potential proposed the structures, r²SCAN+rVV10 converged them, and any other method is a single point on those. This sort of step missed our check against measurements. Against 6 measured barriers to the desorption of H₂ from Si, Ge and diamond, and of HCl and HBr from Ge, with zero-point terms added and the lowest of our mechanisms for each, r²SCAN+rVV10 was off by 0.33 eV on average (15% of their mean size), and too high in 4. On the same structures the error was 0.34 eV (15%) in HSE06-D3(BJ), 0.43 eV (19%) in rev-vdW-DF2, 0.49 eV (21%) in RPBE. Of 8 differences over 0.3 eV between those cases, r²SCAN+rVV10 had the right sign in 8, and was off by 0.63 eV (39%) on average. Most of the references rest on desorption peaks with an assumed prefactor, and are uncertain by about 15%. The largest misses, on diamond, are each for one mechanism. RPBE has no dispersion term, so can put a state that dispersion binds, as it does a large adsorbed molecule, far too high. The methods' agreement is therefore also counted without it. A value “on a cluster” is a hybrid's on the slab, corrected to the named method on a cluster that is cut from it, and so isn't independent of that hybrid's."], "members": [{"member": "at two bonded surface atoms (Ge–Br and Ge–H)", "r²SCAN+rVV10": 2.3, "CCSD(T) on a cluster": 2.34, "HSE06-D3(BJ)": 2.35, "rev-vdW-DF2": 1.87, "RPBE": 1.65, "ωB97M-V on a cluster": 2.38}, {"member": "at two bonded surface atoms (Ge–Br and Sn–H)", "r²SCAN+rVV10": 1.84, "CCSD(T) on a cluster": 1.91, "HSE06-D3(BJ)": 1.91, "rev-vdW-DF2": 1.41, "RPBE": 1.41, "ωB97M-V on a cluster": 2.01}], "agreement": {"margin": 0.03, "all methods but CCSD(T) on a cluster and RPBE and ωB97M-V on a cluster": {"on_each_member's_sign": {"agree": 2, "disagree": 0}, "on_each_pair's_order": {"agree": 1, "disagree": 0}}, "all methods": {"on_each_member's_sign": {"agree": 2, "disagree": 0}, "on_each_pair's_order": {"agree": 1, "disagree": 0}}, "HSE06-D3(BJ) against r²SCAN+rVV10": {"on_each_member's_sign": {"agree": 2, "disagree": 0}, "on_each_pair's_order": {"agree": 1, "disagree": 0}, "mean_difference": 0.06, "mean_absolute_difference_as_percent_of_the_mean_size": 2.9, "mean_absolute_difference_in_changes_between_members_as_percent_of_their_mean_size": 4.3}, "rev-vdW-DF2 against r²SCAN+rVV10": {"on_each_member's_sign": {"agree": 2, "disagree": 0}, "on_each_pair's_order": {"agree": 1, "disagree": 0}, "mean_difference": -0.43, "mean_absolute_difference_as_percent_of_the_mean_size": 20.8, "mean_absolute_difference_in_changes_between_members_as_percent_of_their_mean_size": 0.0}, "CCSD(T) on a cluster against r²SCAN+rVV10": {"on_each_member's_sign": {"agree": 2, "disagree": 0}, "on_each_pair's_order": {"agree": 1, "disagree": 0}, "mean_difference": 0.055, "mean_absolute_difference_as_percent_of_the_mean_size": 2.7, "mean_absolute_difference_in_changes_between_members_as_percent_of_their_mean_size": 6.5}, "RPBE against r²SCAN+rVV10": {"on_each_member's_sign": {"agree": 2, "disagree": 0}, "on_each_pair's_order": {"agree": 1, "disagree": 0}, "mean_difference": -0.54, "mean_absolute_difference_as_percent_of_the_mean_size": 26.1, "mean_absolute_difference_in_changes_between_members_as_percent_of_their_mean_size": 47.8}, "ωB97M-V on a cluster against r²SCAN+rVV10": {"on_each_member's_sign": {"agree": 2, "disagree": 0}, "on_each_pair's_order": {"agree": 1, "disagree": 0}, "mean_difference": 0.125, "mean_absolute_difference_as_percent_of_the_mean_size": 6.0, "mean_absolute_difference_in_changes_between_members_as_percent_of_their_mean_size": 19.6}}}, {"quantity": "the reaction energy, in eV", "methods_and_checks": ["Plane-wave PAW DFT on slabs in the DFT code, with no zero-point terms. A learned potential proposed the structures, r²SCAN+rVV10 converged them, and any other method is a single point on those. This sort of step missed our check against measurements. Against 6 measured barriers to the desorption of H₂ from Si, Ge and diamond, and of HCl and HBr from Ge, with zero-point terms added and the lowest of our mechanisms for each, r²SCAN+rVV10 was off by 0.33 eV on average (15% of their mean size), and too high in 4. On the same structures the error was 0.34 eV (15%) in HSE06-D3(BJ), 0.43 eV (19%) in rev-vdW-DF2, 0.49 eV (21%) in RPBE. Of 8 differences over 0.3 eV between those cases, r²SCAN+rVV10 had the right sign in 8, and was off by 0.63 eV (39%) on average. Most of the references rest on desorption peaks with an assumed prefactor, and are uncertain by about 15%. The largest misses, on diamond, are each for one mechanism. RPBE has no dispersion term, so can put a state that dispersion binds, as it does a large adsorbed molecule, far too high. The methods' agreement is therefore also counted without it. A value “on a cluster” is a hybrid's on the slab, corrected to the named method on a cluster that is cut from it, and so isn't independent of that hybrid's."], "members": [{"member": "at two bonded surface atoms (Ge–Br and Ge–H)", "r²SCAN+rVV10": 2.3, "CCSD(T) on a cluster": 2.34, "HSE06-D3(BJ)": 2.35, "rev-vdW-DF2": 1.87, "RPBE": 1.46, "ωB97M-V on a cluster": 2.38}, {"member": "at two bonded surface atoms (Ge–Br and Sn–H)", "r²SCAN+rVV10": 1.84, "CCSD(T) on a cluster": 1.86, "HSE06-D3(BJ)": 1.91, "rev-vdW-DF2": 1.41, "RPBE": 0.98, "ωB97M-V on a cluster": 1.99}], "agreement": {"margin": 0.03, "all methods but CCSD(T) on a cluster and RPBE and ωB97M-V on a cluster": {"on_each_member's_sign": {"agree": 2, "disagree": 0}, "on_each_pair's_order": {"agree": 1, "disagree": 0}}, "all methods": {"on_each_member's_sign": {"agree": 2, "disagree": 0}, "on_each_pair's_order": {"agree": 1, "disagree": 0}}, "HSE06-D3(BJ) against r²SCAN+rVV10": {"on_each_member's_sign": {"agree": 2, "disagree": 0}, "on_each_pair's_order": {"agree": 1, "disagree": 0}, "mean_difference": 0.06, "mean_absolute_difference_as_percent_of_the_mean_size": 2.9, "mean_absolute_difference_in_changes_between_members_as_percent_of_their_mean_size": 4.3}, "rev-vdW-DF2 against r²SCAN+rVV10": {"on_each_member's_sign": {"agree": 2, "disagree": 0}, "on_each_pair's_order": {"agree": 1, "disagree": 0}, "mean_difference": -0.43, "mean_absolute_difference_as_percent_of_the_mean_size": 20.8, "mean_absolute_difference_in_changes_between_members_as_percent_of_their_mean_size": 0.0}, "CCSD(T) on a cluster against r²SCAN+rVV10": {"on_each_member's_sign": {"agree": 2, "disagree": 0}, "on_each_pair's_order": {"agree": 1, "disagree": 0}, "mean_difference": 0.03, "mean_absolute_difference_as_percent_of_the_mean_size": 1.4, "mean_absolute_difference_in_changes_between_members_as_percent_of_their_mean_size": 4.3}, "RPBE against r²SCAN+rVV10": {"on_each_member's_sign": {"agree": 2, "disagree": 0}, "on_each_pair's_order": {"agree": 1, "disagree": 0}, "mean_difference": -0.85, "mean_absolute_difference_as_percent_of_the_mean_size": 41.1, "mean_absolute_difference_in_changes_between_members_as_percent_of_their_mean_size": 4.3}, "ωB97M-V on a cluster against r²SCAN+rVV10": {"on_each_member's_sign": {"agree": 2, "disagree": 0}, "on_each_pair's_order": {"agree": 1, "disagree": 0}, "mean_difference": 0.115, "mean_absolute_difference_as_percent_of_the_mean_size": 5.6, "mean_absolute_difference_in_changes_between_members_as_percent_of_their_mean_size": 15.2}}}]}